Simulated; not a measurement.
{"material": "amorphous B₀.₇Sc₀.₃O₀.₉₁N₀.₃₉ on 4H-SiC", "family": "amorphous insulators on GaN and silicon carbide", "design": {"channel": "4H-SiC", "host": "B", "guest": "Sc", "share": 0.3, "nitrogen": 0.3}, "what": "one periodic stack of amorphous B₀.₇Sc₀.₃O₀.₉₁N₀.₃₉ and 4H-SiC(0001), with two interfaces", "formula": "Sc16B38C120H24N24O57Si120", "method": "Quenched from the melt with the learned potential PET-MAD, and partly relaxed in r²SCAN with the channel's inner planes held. The barriers use this stack's line-up, HSE06 edges for the channel, and dielectric-dependent PBE0 edges for the vibrating glass. The channel is two mirrored halves, whose backs are capped with hydrogen and face each other across a gap.", "check_against_measurements": {"summary": "Barriers for holes were compared with 18 photoemission values from three groups, mostly of simple oxides on GaN. A change of insulator within one group's values was 0.63 eV off, against 1.03 eV for predicting no change, but among the metal oxides alone it was hardly better than predicting no change. Barriers for electrons failed the same check (1.6 eV off, no better than no change), and oxynitrides, the interface's own dipole and the other properties are unchecked.", "properties": {"barrier for holes": {"bar": "missed, with an error in a change of 0.63 eV, where 0.5 was allowed and predicting no change gives 1.03", "least_change_taken_as_resolved": "0.65 eV"}}, "failed": {"barrier for electrons": "an error in a change of 1.63 eV, against a bar of 0.50 and 1.60 for predicting no change"}}, "known_limit": "Against 12 measured cases on GaN and SiC, ten of this method's conduction edges were within about 0.8 eV, as often high as low. MgO's was about 3 eV too low, and that of an oxide of Al and Ti 1.5 eV too high. So a change in the barrier for electrons between insulators was no better than predicting none.", "caveats": ["By our own rule, a cell is partly crystallised if its cations' strongest Bragg peak is over half a perfect crystal's. Glassy ones have 0.15 to 0.4 of it, and some lie between.", "The hybrid's gaps of these glasses can miss those of real films by about 2 eV either way. Silica's is 9.9 eV against a measured 8.9 (Afanas'ev and Stesmans, 2000), and MgO's barriers on GaN are 2.3 eV for holes and 0.1 for electrons, against a measured 1.2 and 2.8 (Supardan and colleagues, 2019)."], "quench_ps": 14.1, "partly_crystallised": false, "strongest_bragg_peak_of_the_cations": 0.141, "barriers_ev": {"electrons": 1.415, "holes": 1.621}, "r2scan_gap_at_one_k_point_ev": 1.479, "largest_force_left_ev_angstrom": 0.087, "structure_from_learned_potential": {"lattice_angstrom": [[9.228, 5.328, 0.0], [-9.228, 5.328, 0.0], [0.0, 0.0, 46.486]], "sites_fractional": [["Si", 0.991, 0.4937, 0.592], ["Si", 0.1673, 0.8341, 0.5899], ["Si", 0.9997, 0.9999, 0.5887], ["Si", 0.17, 0.3332, 0.5886], ["Si", 0.3345, 0.6719, 0.5897], ["Si", 0.3303, 0.1731, 0.5909], ["Si", 0.5027, 0.5033, 0.5894], ["Si", 0.6651, 0.8352, 0.5884], ["Si", 0.4965, 0.0003, 0.5879], ["Si", 0.6693, 0.3342, 0.5905], ["Si", 0.8318, 0.6679, 0.5894], ["Si", 0.8371, 0.1598, 0.5897], ["C", 0.162, 0.6625, 0.5776], ["C", 0.3316, 0.0043, 0.5761], ["C", 0.1661, 0.1668, 0.575], ["C", 0.3348, 0.5038, 0.5766], ["C", 0.4989, 0.8359, 0.5747], ["C", 0.5017, 0.3341, 0.5767], ["C", 0.6678, 0.669, 0.5754], ["C", 0.8332, 0.9973, 0.5748], ["C", 0.6691, 0.1651, 0.5773], ["C", 0.8323, 0.5008, 0.5764], ["C", 0.001, 0.8329, 0.5765], ["C", 0.0001, 0.3326, 0.5773], ["Si", 0.1653, 0.6652, 0.5361], ["Si", 0.3327, 0.0011, 0.5354], ["Si", 0.1668, 0.1665, 0.535], ["Si", 0.3337, 0.5011, 0.5356], ["Si", 0.4998, 0.8338, 0.5348], ["Si", 0.5003, 0.3333, 0.5359], ["Si", 0.667, 0.6669, 0.5352], ["Si", 0.8332, 0.9996, 0.5349], ["Si", 0.667, 0.166, 0.5357], ["Si", 0.8331, 0.5003, 0.5357], ["Si", 0.0004, 0.8332, 0.5355], ["Si", 1.0, 0.3334, 0.5359], ["C", 0.1667, 0.5, 0.5219], ["C", 0.3333, 0.8333, 0.5219], ["C", 0.1667, 1.0, 0.5219], ["C", 0.3333, 0.3333, 0.5219], ["C", 0.5, 0.6667, 0.5219], ["C", 0.5, 0.1667, 0.5219], ["C", 0.6667, 0.5, 0.5219], ["C", 0.8333, 0.8333, 0.5219], ["C", 0.6667, 1.0, 0.5219], ["C", 0.8333, 0.3333, 0.5219], ["C", 0.0, 0.6667, 0.5219], ["C", 0.0, 0.1667, 0.5219], ["Si", 0.1667, 0.5, 0.4812], ["Si", 0.3333, 0.8333, 0.4812], ["Si", 0.1667, 1.0, 0.4812], ["Si", 0.3333, 0.3333, 0.4812], ["Si", 0.5, 0.6667, 0.4812], ["Si", 0.5, 0.1667, 0.4812], ["Si", 0.6667, 0.5, 0.4812], ["Si", 0.8333, 0.8333, 0.4812], ["Si", 0.6667, 1.0, 0.4812], ["Si", 0.8333, 0.3333, 0.4812], ["Si", 0.0, 0.6667, 0.4812], ["Si", 0.0, 0.1667, 0.4812], ["C", 0.1667, 0.6667, 0.4676], ["C", 0.3333, 0.0, 0.4676], ["C", 0.1667, 0.1667, 0.4676], ["C", 0.3333, 0.5, 0.4676], ["C", 0.5, 0.8333, 0.4676], ["C", 0.5, 0.3333, 0.4676], ["C", 0.6667, 0.6667, 0.4676], ["C", 0.8333, 0.0, 0.4676], ["C", 0.6667, 0.1667, 0.4676], ["C", 0.8333, 0.5, 0.4676], ["C", 0.0, 0.8333, 0.4676], ["C", 0.0, 0.3333, 0.4676], ["Si", 0.1667, 0.6667, 0.427], ["Si", 0.3333, 0.0, 0.427], ["Si", 0.1667, 0.1667, 0.427], ["Si", 0.3333, 0.5, 0.427], ["Si", 0.5, 0.8333, 0.427], ["Si", 0.5, 0.3333, 0.427], ["Si", 0.6667, 0.6667, 0.427], ["Si", 0.8333, 0.0, 0.427], ["Si", 0.6667, 0.1667, 0.427], ["Si", 0.8333, 0.5, 0.427], ["Si", 0.0, 0.8333, 0.427], ["Si", 0.0, 0.3333, 0.427], ["C", 1.0, 0.5, 0.4136], ["C", 0.1667, 0.8333, 0.4136], ["C", 0.0, 0.0, 0.4136], ["C", 0.1667, 0.3333, 0.4136], ["C", 0.3333, 0.6667, 0.4136], ["C", 0.3333, 0.1667, 0.4136], ["C", 0.5, 0.5, 0.4136], ["C", 0.6667, 0.8333, 0.4136], ["C", 0.5, 1.0, 0.4136], ["C", 0.6667, 0.3333, 0.4136], ["C", 0.8333, 0.6667, 0.4136], ["C", 0.8333, 0.1667, 0.4136], ["Si", 1.0, 0.5, 0.3729], ["Si", 0.1667, 0.8333, 0.3729], ["Si", 0.0, 0.0, 0.3729], ["Si", 0.1667, 0.3333, 0.3729], ["Si", 0.3333, 0.6667, 0.3729], ["Si", 0.3333, 0.1667, 0.3729], ["Si", 0.5, 0.5, 0.3729], ["Si", 0.6667, 0.8333, 0.3729], ["Si", 0.5, 1.0, 0.3729], ["Si", 0.6667, 0.3333, 0.3729], ["Si", 0.8333, 0.6667, 0.3729], ["Si", 0.8333, 0.1667, 0.3729], ["C", 0.1667, 0.6667, 0.3593], ["C", 0.3333, 0.0, 0.3593], ["C", 0.1667, 0.1667, 0.3593], ["C", 0.3333, 0.5, 0.3593], ["C", 0.5, 0.8333, 0.3593], ["C", 0.5, 0.3333, 0.3593], ["C", 0.6667, 0.6667, 0.3593], ["C", 0.8333, 0.0, 0.3593], ["C", 0.6667, 0.1667, 0.3593], ["C", 0.8333, 0.5, 0.3593], ["C", 0.0, 0.8333, 0.3593], ["C", 0.0, 0.3333, 0.3593], ["H", 0.1667, 0.6667, 0.3363], ["H", 0.3333, 0.0, 0.3363], ["H", 0.1667, 0.1667, 0.3363], ["H", 0.3333, 0.5, 0.3363], ["H", 0.5, 0.8333, 0.3363], ["H", 0.5, 0.3333, 0.3363], ["H", 0.6667, 0.6667, 0.3363], ["H", 0.8333, 0.0, 0.3363], ["H", 0.6667, 0.1667, 0.3363], ["H", 0.8333, 0.5, 0.3363], ["H", 0.0, 0.8333, 0.3363], ["H", 0.0, 0.3333, 0.3363], ["Si", 0.0022, 0.5041, 0.0072], ["Si", 0.1615, 0.8481, 0.9979], ["Si", 0.9992, 0.0055, 0.002], ["Si", 0.1737, 0.3419, 0.9988], ["Si", 0.3404, 0.6727, 0.998], ["Si", 0.3429, 0.1758, 0.9982], ["Si", 0.4983, 0.4995, 0.0015], ["Si", 0.6679, 0.8384, 0.9996], ["Si", 0.4991, 0.0017, 0.9998], ["Si", 0.6719, 0.3411, 0.0], ["Si", 0.8326, 0.6676, 0.0008], ["Si", 0.8391, 0.1656, 0.9995], ["C", 0.1689, 0.676, 0.01], ["C", 0.3328, 0.0044, 0.0125], ["C", 0.1719, 0.1733, 0.0129], ["C", 0.335, 0.5063, 0.014], ["C", 0.5006, 0.837, 0.0138], ["C", 0.5055, 0.3373, 0.0145], ["C", 0.6664, 0.6689, 0.013], ["C", 0.8333, 0.0025, 0.015], ["C", 0.6711, 0.1709, 0.0114], ["C", 0.8361, 0.5037, 0.0151], ["C", 0.9967, 0.8359, 0.014], ["C", 0.0028, 0.3366, 0.0132], ["Si", 0.1681, 0.6696, 0.0539], ["Si", 0.3327, 0.001, 0.0535], ["Si", 0.1687, 0.1685, 0.0536], ["Si", 0.334, 0.5011, 0.0541], ["Si", 0.5002, 0.8336, 0.0539], ["Si", 0.5004, 0.3333, 0.0544], ["Si", 0.6664, 0.6674, 0.0539], ["Si", 0.8327, 0.0001, 0.0547], ["Si", 0.6671, 0.1669, 0.0534], ["Si", 0.8329, 0.5002, 0.0555], ["Si", 0.9996, 0.8341, 0.0544], ["Si", 0.0003, 0.3328, 0.0547], ["C", 0.1667, 0.5, 0.0676], ["C", 0.3333, 0.8333, 0.0676], ["C", 0.1667, 1.0, 0.0676], ["C", 0.3333, 0.3333, 0.0676], ["C", 0.5, 0.6667, 0.0676], ["C", 0.5, 0.1667, 0.0676], ["C", 0.6667, 0.5, 0.0676], ["C", 0.8333, 0.8333, 0.0676], ["C", 0.6667, 1.0, 0.0676], ["C", 0.8333, 0.3333, 0.0676], ["C", 0.0, 0.6667, 0.0676], ["C", 0.0, 0.1667, 0.0676], ["Si", 0.1667, 0.5, 0.1083], ["Si", 0.3333, 0.8333, 0.1083], ["Si", 0.1667, 1.0, 0.1083], ["Si", 0.3333, 0.3333, 0.1083], ["Si", 0.5, 0.6667, 0.1083], ["Si", 0.5, 0.1667, 0.1083], ["Si", 0.6667, 0.5, 0.1083], ["Si", 0.8333, 0.8333, 0.1083], ["Si", 0.6667, 1.0, 0.1083], ["Si", 0.8333, 0.3333, 0.1083], ["Si", 0.0, 0.6667, 0.1083], ["Si", 0.0, 0.1667, 0.1083], ["C", 0.1667, 0.6667, 0.1219], ["C", 0.3333, 0.0, 0.1219], ["C", 0.1667, 0.1667, 0.1219], ["C", 0.3333, 0.5, 0.1219], ["C", 0.5, 0.8333, 0.1219], ["C", 0.5, 0.3333, 0.1219], ["C", 0.6667, 0.6667, 0.1219], ["C", 0.8333, 0.0, 0.1219], ["C", 0.6667, 0.1667, 0.1219], ["C", 0.8333, 0.5, 0.1219], ["C", 0.0, 0.8333, 0.1219], ["C", 0.0, 0.3333, 0.1219], ["Si", 0.1667, 0.6667, 0.1625], ["Si", 0.3333, 0.0, 0.1625], ["Si", 0.1667, 0.1667, 0.1625], ["Si", 0.3333, 0.5, 0.1625], ["Si", 0.5, 0.8333, 0.1625], ["Si", 0.5, 0.3333, 0.1625], ["Si", 0.6667, 0.6667, 0.1625], ["Si", 0.8333, 0.0, 0.1625], ["Si", 0.6667, 0.1667, 0.1625], ["Si", 0.8333, 0.5, 0.1625], ["Si", 0.0, 0.8333, 0.1625], ["Si", 0.0, 0.3333, 0.1625], ["C", 1.0, 0.5, 0.1759], ["C", 0.1667, 0.8333, 0.1759], ["C", 0.0, 0.0, 0.1759], ["C", 0.1667, 0.3333, 0.1759], ["C", 0.3333, 0.6667, 0.1759], ["C", 0.3333, 0.1667, 0.1759], ["C", 0.5, 0.5, 0.1759], ["C", 0.6667, 0.8333, 0.1759], ["C", 0.5, 1.0, 0.1759], ["C", 0.6667, 0.3333, 0.1759], ["C", 0.8333, 0.6667, 0.1759], ["C", 0.8333, 0.1667, 0.1759], ["Si", 1.0, 0.5, 0.2167], ["Si", 0.1667, 0.8333, 0.2167], ["Si", 0.0, 0.0, 0.2167], ["Si", 0.1667, 0.3333, 0.2167], ["Si", 0.3333, 0.6667, 0.2167], ["Si", 0.3333, 0.1667, 0.2167], ["Si", 0.5, 0.5, 0.2167], ["Si", 0.6667, 0.8333, 0.2167], ["Si", 0.5, 1.0, 0.2167], ["Si", 0.6667, 0.3333, 0.2167], ["Si", 0.8333, 0.6667, 0.2167], ["Si", 0.8333, 0.1667, 0.2167], ["C", 0.1667, 0.6667, 0.2302], ["C", 0.3333, 0.0, 0.2302], ["C", 0.1667, 0.1667, 0.2302], ["C", 0.3333, 0.5, 0.2302], ["C", 0.5, 0.8333, 0.2302], ["C", 0.5, 0.3333, 0.2302], ["C", 0.6667, 0.6667, 0.2302], ["C", 0.8333, 0.0, 0.2302], ["C", 0.6667, 0.1667, 0.2302], ["C", 0.8333, 0.5, 0.2302], ["C", 0.0, 0.8333, 0.2302], ["C", 0.0, 0.3333, 0.2302], ["H", 0.1667, 0.6667, 0.2532], ["H", 0.3333, 0.0, 0.2532], ["H", 0.1667, 0.1667, 0.2532], ["H", 0.3333, 0.5, 0.2532], ["H", 0.5, 0.8333, 0.2532], ["H", 0.5, 0.3333, 0.2532], ["H", 0.6667, 0.6667, 0.2532], ["H", 0.8333, 0.0, 0.2532], ["H", 0.6667, 0.1667, 0.2532], ["H", 0.8333, 0.5, 0.2532], ["H", 0.0, 0.8333, 0.2532], ["H", 0.0, 0.3333, 0.2532], ["N", 0.4123, 0.8331, 0.7526], ["N", 0.1527, 0.6757, 0.733], ["O", 0.3292, 0.7941, 0.8657], ["O", 0.8294, 0.6405, 0.9663], ["B", 0.1734, 0.946, 0.9015], ["B", 0.0555, 0.0835, 0.9075], ["B", 0.5617, 0.495, 0.8078], ["O", 0.689, 0.1149, 0.8349], ["Sc", 0.2292, 0.6635, 0.8308], ["B", 0.9095, 0.818, 0.7], ["B", 0.6966, 0.2115, 0.9028], ["Sc", 0.9338, 0.3067, 0.7291], ["B", 0.9572, 0.1004, 0.6386], ["B", 0.8479, 0.3969, 0.8656], ["B", 0.3136, 0.7629, 0.7304], ["N", 0.0122, 0.4421, 0.7643], ["O", 0.7171, 0.961, 0.7106], ["B", 0.3084, 0.0948, 0.7527], ["N", 0.4204, 0.0935, 0.7359], ["Sc", 0.4966, 0.1784, 0.6471], ["B", 0.5606, 0.7193, 0.8908], ["O", 0.6151, 0.1061, 0.677], ["N", 0.2458, 0.3059, 0.6712], ["B", 0.0775, 0.7204, 0.7159], ["B", 0.3438, 0.5057, 0.8254], ["Sc", 0.5404, 0.0105, 0.7211], ["Sc", 0.5236, 0.9101, 0.8423], ["N", 0.1577, 0.991, 0.7525], ["O", 0.4781, 0.4738, 0.9666], ["O", 0.5905, 0.2488, 0.901], ["Sc", 0.7297, 0.9902, 0.6663], ["O", 0.198, 0.4408, 0.8323], ["O", 0.6653, 0.0965, 0.9195], ["B", 0.9482, 0.1028, 0.9511], ["O", 0.8796, 0.7168, 0.8442], ["O", 0.3316, 0.5521, 0.6927], ["Sc", 0.5464, 0.879, 0.937], ["O", 0.4803, 0.6893, 0.9148], ["O", 0.6966, 0.3765, 0.9653], ["O", 0.2993, 0.0732, 0.8924], ["B", 0.3252, 0.8406, 0.6286], ["B", 0.7898, 0.5642, 0.8373], ["Sc", 0.719, 0.7834, 0.8475], ["N", 0.0771, 0.9708, 0.9191], ["B", 0.3574, 0.3167, 0.7886], ["B", 0.3506, 0.796, 0.7804], ["O", 0.6254, 0.4668, 0.7845], ["B", 0.892, 0.1171, 0.7766], ["O", 0.4001, 0.3692, 0.9225], ["O", 0.8898, 0.9729, 0.8586], ["N", 0.4065, 0.4351, 0.8069], ["O", 0.3885, 0.3004, 0.8672], ["N", 0.6839, 0.3247, 0.6273], ["B", 0.6959, 0.2596, 0.6879], ["O", 0.3759, 0.7917, 0.7026], ["N", 0.1885, 0.8347, 0.6275], ["O", 0.7668, 0.4649, 0.8617], ["O", 0.8336, 0.513, 0.8121], ["O", 0.7186, 0.2513, 0.7188], ["B", 0.7572, 0.058, 0.8196], ["B", 0.416, 0.3411, 0.9506], ["B", 0.0923, 0.245, 0.6821], ["N", 0.9651, 0.1293, 0.6687], ["Sc", 0.4571, 0.1036, 0.9307], ["O", 0.6686, 0.8516, 0.9654], ["O", 0.0998, 0.7397, 0.8295], ["O", 0.8745, 0.16, 0.9652], ["N", 0.3583, 0.7233, 0.6266], ["O", 0.9547, 0.4647, 0.6273], ["O", 0.8569, 0.1404, 0.6251], ["O", 0.606, 0.8467, 0.8756], ["N", 0.3734, 0.2003, 0.9617], ["O", 0.6045, 0.4564, 0.7234], ["B", 0.5053, 0.7718, 0.6384], ["O", 0.8268, 0.2984, 0.8873], ["N", 0.0101, 0.7635, 0.6982], ["B", 0.1184, 0.585, 0.7603], ["O", 0.648, 0.5592, 0.8309], ["O", 0.5816, 0.3092, 0.6831], ["N", 0.9973, 0.0044, 0.6256], ["O", 0.3937, 0.8544, 0.8071], ["N", 0.911, 0.9051, 0.7245], ["B", 0.8221, 0.3814, 0.6418], ["Sc", 0.6528, 0.6589, 0.6501], ["B", 0.0679, 0.9469, 0.9499], ["O", 0.4917, 0.998, 0.965], ["B", 0.2813, 0.184, 0.8784], ["O", 0.6881, 0.908, 0.8179], ["O", 0.1571, 0.8156, 0.8952], ["O", 0.98, 0.1359, 0.922], ["Sc", 0.5723, 0.4309, 0.8921], ["N", 0.1225, 0.1463, 0.8786], ["O", 0.1383, 0.8806, 0.9635], ["B", 0.5653, 0.4163, 0.6965], ["O", 0.2153, 0.6611, 0.7831], ["N", 0.8778, 0.097, 0.7488], ["Sc", 0.3089, 0.506, 0.9341], ["Sc", 0.0769, 0.3355, 0.8722], ["O", 0.6161, 0.637, 0.881], ["N", 0.3299, 0.1985, 0.6284], ["B", 0.0297, 0.8026, 0.8394], ["N", 0.3542, 0.2215, 0.7715], ["B", 0.4121, 0.6978, 0.6878], ["B", 0.0383, 0.9508, 0.7401], ["Sc", 0.0101, 0.8371, 0.6465], ["O", 0.8341, 0.6791, 0.6253], ["O", 0.1831, 0.3222, 0.6235], ["O", 0.7147, 0.5156, 0.9238], ["Sc", 0.5723, 0.2939, 0.7482], ["O", 0.4286, 0.6462, 0.8324], ["O", 0.1788, 0.3598, 0.9646], ["O", 0.505, 0.4842, 0.6801], ["O", 0.0948, 0.949, 0.8462], ["O", 0.3889, 0.8987, 0.913], ["B", 0.0297, 0.0187, 0.8591], ["N", 0.6462, 0.8317, 0.6251], ["O", 0.3516, 0.6776, 0.9632], ["Sc", 0.9206, 0.3635, 0.8036], ["O", 0.1813, 0.4632, 0.9004], ["N", 0.5299, 0.764, 0.6686], ["O", 0.5104, 0.5161, 0.624], ["B", 0.7459, 0.5119, 0.9507], ["O", 0.8242, 0.3549, 0.6715], ["O", 0.4594, 0.9835, 0.6248], ["N", 0.8917, 0.1529, 0.804], ["O", 0.0811, 0.3055, 0.7071], ["O", 0.7278, 0.3188, 0.7801], ["O", 0.9631, 0.4233, 0.8481], ["B", 0.2594, 0.2723, 0.6401], ["B", 0.3548, 0.4446, 0.6813], ["B", 0.2957, 0.8327, 0.891], ["O", 0.831, 0.8043, 0.6759], ["B", 0.7321, 0.4353, 0.7918], ["B", 0.8313, 0.9843, 0.7271], ["N", 0.9952, 0.0101, 0.9651]]}, "structure_after_r2scan": {"lattice_angstrom": [[9.228, 5.328, 0.0], [-9.228, 5.328, 0.0], [0.0, 0.0, 46.486]], "sites_fractional": [["Si", 0.9886, 0.4906, 0.5918], ["Si", 0.1655, 0.8316, 0.5898], ["Si", 0.9978, 0.9979, 0.5884], ["Si", 0.168, 0.3301, 0.5887], ["Si", 0.3319, 0.6686, 0.5896], ["Si", 0.3286, 0.1701, 0.5907], ["Si", 0.5007, 0.5003, 0.5893], ["Si", 0.6631, 0.8326, 0.5885], ["Si", 0.4944, 0.9974, 0.588], ["Si", 0.6672, 0.3314, 0.5903], ["Si", 0.8294, 0.6649, 0.589], ["Si", 0.8348, 0.1573, 0.5897], ["C", 0.1599, 0.6599, 0.5774], ["C", 0.3303, 0.0018, 0.5759], ["C", 0.1644, 0.1646, 0.5748], ["C", 0.3326, 0.5009, 0.5766], ["C", 0.4971, 0.8332, 0.5747], ["C", 0.5, 0.3318, 0.5765], ["C", 0.6656, 0.6667, 0.5753], ["C", 0.831, 0.9951, 0.5747], ["C", 0.667, 0.1625, 0.5773], ["C", 0.8306, 0.4986, 0.5762], ["C", 0.9991, 0.8307, 0.5764], ["C", 0.9985, 0.3302, 0.5774], ["Si", 0.1648, 0.6645, 0.5361], ["Si", 0.3325, 0.0008, 0.5354], ["Si", 0.1666, 0.1661, 0.535], ["Si", 0.3332, 0.5006, 0.5356], ["Si", 0.4997, 0.8334, 0.5349], ["Si", 0.5002, 0.3329, 0.5358], ["Si", 0.6666, 0.6666, 0.5352], ["Si", 0.8327, 0.9991, 0.5349], ["Si", 0.6666, 0.1653, 0.5357], ["Si", 0.8328, 0.4998, 0.5356], ["Si", 0.0003, 0.8329, 0.5355], ["Si", 0.9998, 0.3329, 0.5359], ["C", 0.1667, 0.5, 0.5219], ["C", 0.3333, 0.8333, 0.5219], ["C", 0.1667, 1.0, 0.5219], ["C", 0.3333, 0.3333, 0.5219], ["C", 0.5, 0.6667, 0.5219], ["C", 0.5, 0.1667, 0.5219], ["C", 0.6667, 0.5, 0.5219], ["C", 0.8333, 0.8333, 0.5219], ["C", 0.6667, 1.0, 0.5219], ["C", 0.8333, 0.3333, 0.5219], ["C", 0.0, 0.6667, 0.5219], ["C", 0.0, 0.1667, 0.5219], ["Si", 0.1667, 0.5, 0.4812], ["Si", 0.3333, 0.8333, 0.4812], ["Si", 0.1667, 1.0, 0.4812], ["Si", 0.3333, 0.3333, 0.4812], ["Si", 0.5, 0.6667, 0.4812], ["Si", 0.5, 0.1667, 0.4812], ["Si", 0.6667, 0.5, 0.4812], ["Si", 0.8333, 0.8333, 0.4812], ["Si", 0.6667, 1.0, 0.4812], ["Si", 0.8333, 0.3333, 0.4812], ["Si", 0.0, 0.6667, 0.4812], ["Si", 0.0, 0.1667, 0.4812], ["C", 0.1667, 0.6667, 0.4676], ["C", 0.3333, 0.0, 0.4676], ["C", 0.1667, 0.1667, 0.4676], ["C", 0.3333, 0.5, 0.4676], ["C", 0.5, 0.8333, 0.4676], ["C", 0.5, 0.3333, 0.4676], ["C", 0.6667, 0.6667, 0.4676], ["C", 0.8333, 0.0, 0.4676], ["C", 0.6667, 0.1667, 0.4676], ["C", 0.8333, 0.5, 0.4676], ["C", 0.0, 0.8333, 0.4676], ["C", 0.0, 0.3333, 0.4676], ["Si", 0.1667, 0.6667, 0.427], ["Si", 0.3333, 0.0, 0.427], ["Si", 0.1667, 0.1667, 0.427], ["Si", 0.3333, 0.5, 0.427], ["Si", 0.5, 0.8333, 0.427], ["Si", 0.5, 0.3333, 0.427], ["Si", 0.6667, 0.6667, 0.427], ["Si", 0.8333, 0.0, 0.427], ["Si", 0.6667, 0.1667, 0.427], ["Si", 0.8333, 0.5, 0.427], ["Si", 0.0, 0.8333, 0.427], ["Si", 0.0, 0.3333, 0.427], ["C", 1.0, 0.5, 0.4136], ["C", 0.1667, 0.8333, 0.4136], ["C", 0.0, 0.0, 0.4136], ["C", 0.1667, 0.3333, 0.4136], ["C", 0.3333, 0.6667, 0.4136], ["C", 0.3333, 0.1667, 0.4136], ["C", 0.5, 0.5, 0.4136], ["C", 0.6667, 0.8333, 0.4136], ["C", 0.5, 1.0, 0.4136], ["C", 0.6667, 0.3333, 0.4136], ["C", 0.8333, 0.6667, 0.4136], ["C", 0.8333, 0.1667, 0.4136], ["Si", 1.0, 0.5, 0.3729], ["Si", 0.1667, 0.8333, 0.3729], ["Si", 0.0, 0.0, 0.3729], ["Si", 0.1667, 0.3333, 0.3729], ["Si", 0.3333, 0.6667, 0.3729], ["Si", 0.3333, 0.1667, 0.3729], ["Si", 0.5, 0.5, 0.3729], ["Si", 0.6667, 0.8333, 0.3729], ["Si", 0.5, 1.0, 0.3729], ["Si", 0.6667, 0.3333, 0.3729], ["Si", 0.8333, 0.6667, 0.3729], ["Si", 0.8333, 0.1667, 0.3729], ["C", 0.1667, 0.6667, 0.3593], ["C", 0.3333, 0.0, 0.3593], ["C", 0.1667, 0.1667, 0.3593], ["C", 0.3333, 0.5, 0.3593], ["C", 0.5, 0.8333, 0.3593], ["C", 0.5, 0.3333, 0.3593], ["C", 0.6667, 0.6667, 0.3593], ["C", 0.8333, 0.0, 0.3593], ["C", 0.6667, 0.1667, 0.3593], ["C", 0.8333, 0.5, 0.3593], ["C", 0.0, 0.8333, 0.3593], ["C", 0.0, 0.3333, 0.3593], ["H", 0.1667, 0.6667, 0.3363], ["H", 0.3333, 0.0, 0.3363], ["H", 0.1667, 0.1667, 0.3363], ["H", 0.3333, 0.5, 0.3363], ["H", 0.5, 0.8333, 0.3363], ["H", 0.5, 0.3333, 0.3363], ["H", 0.6667, 0.6667, 0.3363], ["H", 0.8333, 0.0, 0.3363], ["H", 0.6667, 0.1667, 0.3363], ["H", 0.8333, 0.5, 0.3363], ["H", 0.0, 0.8333, 0.3363], ["H", 0.0, 0.3333, 0.3363], ["Si", 0.0018, 0.5019, 0.0069], ["Si", 0.1615, 0.8444, 0.998], ["Si", 0.9994, 0.0028, 0.0018], ["Si", 0.1727, 0.3388, 0.9987], ["Si", 0.34, 0.67, 0.9979], ["Si", 0.342, 0.1722, 0.9984], ["Si", 0.4979, 0.4967, 0.0013], ["Si", 0.6683, 0.8358, 0.9997], ["Si", 0.4984, 0.9987, 0.9999], ["Si", 0.6719, 0.3384, 0.0001], ["Si", 0.8321, 0.6649, 0.0005], ["Si", 0.8391, 0.163, 0.9992], ["C", 0.1691, 0.6737, 0.01], ["C", 0.3325, 0.0015, 0.0128], ["C", 0.1713, 0.1706, 0.0129], ["C", 0.3348, 0.5036, 0.0139], ["C", 0.5007, 0.8347, 0.0137], ["C", 0.5053, 0.3352, 0.0145], ["C", 0.666, 0.6661, 0.0129], ["C", 0.8336, 0.0003, 0.0149], ["C", 0.6707, 0.1682, 0.0113], ["C", 0.8361, 0.5017, 0.0151], ["C", 0.9964, 0.8331, 0.0139], ["C", 0.0022, 0.3345, 0.013], ["Si", 0.1678, 0.6689, 0.054], ["Si", 0.3325, 0.0004, 0.0535], ["Si", 0.1686, 0.168, 0.0535], ["Si", 0.334, 0.5007, 0.054], ["Si", 0.5002, 0.833, 0.0538], ["Si", 0.5004, 0.333, 0.0543], ["Si", 0.6663, 0.6668, 0.0538], ["Si", 0.8327, 0.9997, 0.0546], ["Si", 0.6672, 0.1664, 0.0533], ["Si", 0.8329, 0.4999, 0.0554], ["Si", 0.9992, 0.8334, 0.0542], ["Si", 0.0, 0.3325, 0.0546], ["C", 0.1667, 0.5, 0.0676], ["C", 0.3333, 0.8333, 0.0676], ["C", 0.1667, 1.0, 0.0676], ["C", 0.3333, 0.3333, 0.0676], ["C", 0.5, 0.6667, 0.0676], ["C", 0.5, 0.1667, 0.0676], ["C", 0.6667, 0.5, 0.0676], ["C", 0.8333, 0.8333, 0.0676], ["C", 0.6667, 1.0, 0.0676], ["C", 0.8333, 0.3333, 0.0676], ["C", 0.0, 0.6667, 0.0676], ["C", 0.0, 0.1667, 0.0676], ["Si", 0.1667, 0.5, 0.1083], ["Si", 0.3333, 0.8333, 0.1083], ["Si", 0.1667, 1.0, 0.1083], ["Si", 0.3333, 0.3333, 0.1083], ["Si", 0.5, 0.6667, 0.1083], ["Si", 0.5, 0.1667, 0.1083], ["Si", 0.6667, 0.5, 0.1083], ["Si", 0.8333, 0.8333, 0.1083], ["Si", 0.6667, 1.0, 0.1083], ["Si", 0.8333, 0.3333, 0.1083], ["Si", 0.0, 0.6667, 0.1083], ["Si", 0.0, 0.1667, 0.1083], ["C", 0.1667, 0.6667, 0.1219], ["C", 0.3333, 0.0, 0.1219], ["C", 0.1667, 0.1667, 0.1219], ["C", 0.3333, 0.5, 0.1219], ["C", 0.5, 0.8333, 0.1219], ["C", 0.5, 0.3333, 0.1219], ["C", 0.6667, 0.6667, 0.1219], ["C", 0.8333, 0.0, 0.1219], ["C", 0.6667, 0.1667, 0.1219], ["C", 0.8333, 0.5, 0.1219], ["C", 0.0, 0.8333, 0.1219], ["C", 0.0, 0.3333, 0.1219], ["Si", 0.1667, 0.6667, 0.1625], ["Si", 0.3333, 0.0, 0.1625], ["Si", 0.1667, 0.1667, 0.1625], ["Si", 0.3333, 0.5, 0.1625], ["Si", 0.5, 0.8333, 0.1625], ["Si", 0.5, 0.3333, 0.1625], ["Si", 0.6667, 0.6667, 0.1625], ["Si", 0.8333, 0.0, 0.1625], ["Si", 0.6667, 0.1667, 0.1625], ["Si", 0.8333, 0.5, 0.1625], ["Si", 0.0, 0.8333, 0.1625], ["Si", 0.0, 0.3333, 0.1625], ["C", 1.0, 0.5, 0.1759], ["C", 0.1667, 0.8333, 0.1759], ["C", 0.0, 0.0, 0.1759], ["C", 0.1667, 0.3333, 0.1759], ["C", 0.3333, 0.6667, 0.1759], ["C", 0.3333, 0.1667, 0.1759], ["C", 0.5, 0.5, 0.1759], ["C", 0.6667, 0.8333, 0.1759], ["C", 0.5, 1.0, 0.1759], ["C", 0.6667, 0.3333, 0.1759], ["C", 0.8333, 0.6667, 0.1759], ["C", 0.8333, 0.1667, 0.1759], ["Si", 1.0, 0.5, 0.2167], ["Si", 0.1667, 0.8333, 0.2167], ["Si", 0.0, 0.0, 0.2167], ["Si", 0.1667, 0.3333, 0.2167], ["Si", 0.3333, 0.6667, 0.2167], ["Si", 0.3333, 0.1667, 0.2167], ["Si", 0.5, 0.5, 0.2167], ["Si", 0.6667, 0.8333, 0.2167], ["Si", 0.5, 1.0, 0.2167], ["Si", 0.6667, 0.3333, 0.2167], ["Si", 0.8333, 0.6667, 0.2167], ["Si", 0.8333, 0.1667, 0.2167], ["C", 0.1667, 0.6667, 0.2302], ["C", 0.3333, 0.0, 0.2302], ["C", 0.1667, 0.1667, 0.2302], ["C", 0.3333, 0.5, 0.2302], ["C", 0.5, 0.8333, 0.2302], ["C", 0.5, 0.3333, 0.2302], ["C", 0.6667, 0.6667, 0.2302], ["C", 0.8333, 0.0, 0.2302], ["C", 0.6667, 0.1667, 0.2302], ["C", 0.8333, 0.5, 0.2302], ["C", 0.0, 0.8333, 0.2302], ["C", 0.0, 0.3333, 0.2302], ["H", 0.1667, 0.6667, 0.2532], ["H", 0.3333, 0.0, 0.2532], ["H", 0.1667, 0.1667, 0.2532], ["H", 0.3333, 0.5, 0.2532], ["H", 0.5, 0.8333, 0.2532], ["H", 0.5, 0.3333, 0.2532], ["H", 0.6667, 0.6667, 0.2532], ["H", 0.8333, 0.0, 0.2532], ["H", 0.6667, 0.1667, 0.2532], ["H", 0.8333, 0.5, 0.2532], ["H", 0.0, 0.8333, 0.2532], ["H", 0.0, 0.3333, 0.2532], ["N", 0.4128, 0.8191, 0.7532], ["N", 0.1523, 0.6544, 0.7349], ["O", 0.3318, 0.7874, 0.8658], ["O", 0.8277, 0.6364, 0.9659], ["B", 0.166, 0.927, 0.9022], ["B", 0.0487, 0.0662, 0.9073], ["B", 0.557, 0.4687, 0.8085], ["O", 0.6996, 0.1028, 0.835], ["Sc", 0.2339, 0.6517, 0.8315], ["B", 0.9049, 0.7953, 0.7011], ["B", 0.6946, 0.1953, 0.9043], ["Sc", 0.929, 0.2902, 0.7306], ["B", 0.9543, 0.0952, 0.6385], ["B", 0.8465, 0.3777, 0.867], ["B", 0.3117, 0.7479, 0.7315], ["N", 0.0131, 0.4231, 0.7665], ["O", 0.7173, 0.9507, 0.7096], ["B", 0.3056, 0.0824, 0.7514], ["N", 0.4217, 0.0825, 0.7357], ["Sc", 0.4935, 0.1732, 0.6475], ["B", 0.561, 0.705, 0.8912], ["O", 0.6107, 0.0968, 0.6771], ["N", 0.2405, 0.2955, 0.6713], ["B", 0.0705, 0.6933, 0.7179], ["B", 0.3452, 0.4906, 0.8256], ["Sc", 0.5398, 0.9965, 0.7215], ["Sc", 0.5287, 0.9003, 0.8426], ["N", 0.1566, 0.9743, 0.7514], ["O", 0.4763, 0.4672, 0.9662], ["O", 0.587, 0.2312, 0.902], ["Sc", 0.7247, 0.9856, 0.6653], ["O", 0.1996, 0.4279, 0.8329], ["O", 0.664, 0.0785, 0.92], ["B", 0.9466, 0.095, 0.9508], ["O", 0.8757, 0.6946, 0.8438], ["O", 0.3265, 0.5406, 0.693], ["Sc", 0.5426, 0.8673, 0.9377], ["O", 0.4848, 0.6793, 0.9157], ["O", 0.6976, 0.3729, 0.9654], ["O", 0.2934, 0.0561, 0.8939], ["B", 0.3211, 0.8363, 0.6288], ["B", 0.7863, 0.5406, 0.8379], ["Sc", 0.7131, 0.7595, 0.8472], ["N", 0.0675, 0.9519, 0.919], ["B", 0.3505, 0.3039, 0.7873], ["B", 0.3544, 0.7799, 0.7812], ["O", 0.6203, 0.4377, 0.7856], ["B", 0.8921, 0.0937, 0.777], ["O", 0.4013, 0.3588, 0.9224], ["O", 0.8851, 0.9494, 0.8589], ["N", 0.4046, 0.4188, 0.8068], ["O", 0.3861, 0.2793, 0.8674], ["N", 0.6793, 0.3192, 0.627], ["B", 0.6931, 0.2506, 0.688], ["O", 0.3705, 0.7799, 0.7032], ["N", 0.185, 0.8318, 0.6272], ["O", 0.7651, 0.445, 0.8625], ["O", 0.8287, 0.486, 0.813], ["O", 0.7187, 0.2431, 0.7188], ["B", 0.7648, 0.0403, 0.8202], ["B", 0.4166, 0.3331, 0.9507], ["B", 0.087, 0.2324, 0.6826], ["N", 0.9599, 0.1208, 0.6686], ["Sc", 0.4487, 0.0897, 0.9314], ["O", 0.6705, 0.8472, 0.9654], ["O", 0.0963, 0.718, 0.8294], ["O", 0.8762, 0.1559, 0.9649], ["N", 0.3558, 0.7214, 0.6264], ["O", 0.9495, 0.4596, 0.627], ["O", 0.8529, 0.135, 0.625], ["O", 0.6057, 0.8301, 0.8753], ["N", 0.3734, 0.1932, 0.962], ["O", 0.6032, 0.4475, 0.7239], ["B", 0.5014, 0.7666, 0.6386], ["O", 0.825, 0.2825, 0.8892], ["N", 0.0006, 0.7354, 0.701], ["B", 0.1215, 0.5653, 0.7622], ["O", 0.6434, 0.5327, 0.8316], ["O", 0.5795, 0.3005, 0.6837], ["N", 0.9933, 0.9993, 0.6251], ["O", 0.397, 0.8417, 0.8077], ["N", 0.9062, 0.8878, 0.7247], ["B", 0.8173, 0.3746, 0.6416], ["Sc", 0.6481, 0.6522, 0.6502], ["B", 0.0631, 0.9357, 0.9499], ["O", 0.4878, 0.9899, 0.9652], ["B", 0.2768, 0.1652, 0.879], ["O", 0.6886, 0.8903, 0.8181], ["O", 0.1539, 0.7987, 0.8956], ["O", 0.9771, 0.1237, 0.9214], ["Sc", 0.5712, 0.4145, 0.8923], ["N", 0.1183, 0.1271, 0.8784], ["O", 0.1382, 0.874, 0.9634], ["B", 0.5625, 0.4073, 0.6971], ["O", 0.2236, 0.6412, 0.7842], ["N", 0.8686, 0.0766, 0.7493], ["Sc", 0.3108, 0.4984, 0.9345], ["Sc", 0.0807, 0.3211, 0.8723], ["O", 0.6107, 0.6182, 0.8811], ["N", 0.3276, 0.1926, 0.6282], ["B", 0.0264, 0.7808, 0.8397], ["N", 0.3463, 0.2131, 0.7688], ["B", 0.4054, 0.6861, 0.688], ["B", 0.0343, 0.9374, 0.7404], ["Sc", 0.004, 0.8315, 0.6457], ["O", 0.8295, 0.6752, 0.6247], ["O", 0.1804, 0.3161, 0.6236], ["O", 0.72, 0.5073, 0.923], ["Sc", 0.572, 0.2826, 0.7482], ["O", 0.4325, 0.631, 0.8326], ["O", 0.1776, 0.3531, 0.9643], ["O", 0.5001, 0.4728, 0.6805], ["O", 0.0912, 0.9272, 0.8465], ["O", 0.3853, 0.8848, 0.9136], ["B", 0.0252, 0.9969, 0.8593], ["N", 0.6436, 0.8276, 0.6255], ["O", 0.3519, 0.6726, 0.9631], ["Sc", 0.9186, 0.339, 0.8052], ["O", 0.1877, 0.4524, 0.8999], ["N", 0.5222, 0.753, 0.6684], ["O", 0.5075, 0.5117, 0.6239], ["B", 0.7476, 0.5069, 0.9504], ["O", 0.8195, 0.3447, 0.671], ["O", 0.4563, 0.9809, 0.6248], ["N", 0.8995, 0.1303, 0.8047], ["O", 0.0749, 0.2875, 0.7084], ["O", 0.7252, 0.2925, 0.7804], ["O", 0.9598, 0.401, 0.8494], ["B", 0.2559, 0.2649, 0.6401], ["B", 0.3501, 0.4333, 0.6818], ["B", 0.2941, 0.8196, 0.8914], ["O", 0.8316, 0.7842, 0.6762], ["B", 0.7273, 0.4061, 0.7929], ["B", 0.8271, 0.9681, 0.7269], ["N", 0.9945, 0.0037, 0.9648]]}, "definitions": "The barrier for holes is the channel's valence edge less the insulator's, and that for electrons is the insulator's conduction edge less the channel's. By our own rule, the glass's valence edge passes over one filled level for every 20 anions, which in oxides usually puts it 0.2 to 0.7 eV under the highest, and with nitrogen can put it further. Its conduction edge passes over up to as many empty levels that are spread over fewer than ten atoms.", "run_times": ["r²SCAN and HSE06 on the channel's crystal (8 atoms): 8 s on 16 vCPUs (Intel Xeon).", "melt, quench and vibrations of the glass with PET-MAD, 6 runs (129 atoms): 2,625 to 3,085 s each on 4 vCPUs (AMD EPYC).", "r²SCAN relaxation of the glass in the DFT code, 6 runs (129 atoms): 164 to 560 s each on 16 vCPUs (AMD EPYC, Intel Xeon).", "levels of the glass in the DFT code, once with HSE06 and twice with dielectric-dependent PBE0, 6 runs (129 atoms): 253 to 499 s each on 16 vCPUs (AMD EPYC).", "melt and quench of the insulator on the channel with PET-MAD, 10 runs (303 atoms): 609 to 1,856 s each on 16 vCPUs (AMD EPYC, Intel Xeon).", "r²SCAN relaxation of the stack in the DFT code, 10 runs (399 atoms): 213 to 675 s each on 16 vCPUs (Intel Xeon)."]}